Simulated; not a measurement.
{"formula": "Ba2AgBi", "space_group": "Fm-3m", "property": "Seebeck coefficient against doping and temperature", "of": {"carriers": "holes"}, "method": {"name": "Boltzmann equation at a constant relaxation time, on r²SCAN's bands with spin–orbit coupling and without rVV10", "program": "The DFT code and BoltzTraP2 26.3.1", "known_error": "In our tests on 18 doped crystals with gaps under 1 eV in r²SCAN, it missed 76 measured coefficients by 24 μV/K in the median, and nine in ten by under 100."}, "notes": ["BoltzTraP2 interpolated the bands from 292 k-points that symmetry leaves distinct, and misses further points near the edges by about 1 meV.", "The undoped values hang on the gap, and the coefficient above all on the assumption that electrons and holes have the same relaxation time.", "Each mass is that of one parabolic band with as many holes and the same conductivity or Seebeck coefficient. Those are of the holes alone, and count the undoped crystal's own among them.", "While one sign of carrier conducts, the coefficient depends on how the relaxation time changes with energy, and not on its length. The second set of values has scattering in proportion to the density of states, which in doped crystals missed measurements by more, nearly always falling short, and sometimes had the wrong sign.", "Doping only moves the Fermi level in the static crystal's bands, which is crude at 10²¹ per cm³. Phonon drag and polarons are left out, and whether the crystal can be so doped or so heated isn't calculated."], "caution": "Some of these results are doubtful; see the notes after them.", "structure": {"cell": {"a": 8.346}, "sites": [["Ba", "8c", 0.25, 0.25, 0.25], ["Ag", "4a", 0, 0, 0], ["Bi", "4b", 0.5, 0.5, 0.5]], "relaxed_in": "r²SCAN+rVV10", "starting_structure": "a calculated one from the Alexandria database"}, "values": {"net_doping_per_cm3": [1e+18, 1e+19, 1e+20, 1e+21], "seebeck_coefficient_microvolt_per_K": {"300 K": [395, 292, 118, 50], "600 K": [-13, 147, 200, 85], "900 K": [-9, 26, 196, 110]}, "seebeck_coefficient_with_scattering_by_density_of_states_microvolt_per_K": {"300 K": [334, 250, 77, 15], "600 K": [-54, 79, 134, 40], "900 K": [-47, -24, 113, 66]}, "conductivity_over_relaxation_time_1e18_per_ohm_m_s": {"300 K": [0.17, 1.4, 13, 89], "600 K": [2.0, 2.3, 11, 86], "900 K": [7.2, 7.2, 12, 83]}, "undoped_seebeck_coefficient_microvolt_per_K": {"300 K": -47, "600 K": -33, "900 K": -13}, "undoped_seebeck_coefficient_with_scattering_by_density_of_states_microvolt_per_K": {"300 K": -113, "600 K": -69, "900 K": -50}, "undoped_conductivity_over_relaxation_time_1e18_per_ohm_m_s": {"300 K": 0.086, "600 K": 2.0, "900 K": 7.2}, "undoped_carriers_of_each_sign_per_cm3": {"300 K": 2.7e+17, "600 K": 7.5e+18, "900 K": 3.2e+19}, "fermi_level_below_the_valence_band_top_eV": {"300 K": [-0.09, -0.03, 0.06, 0.27], "600 K": [-0.12, -0.09, 0.03, 0.25], "900 K": [-0.13, -0.12, -0.02, 0.24]}, "conductivity_mass_in_electron_masses": {"300 K": [0.2, 0.2, 0.22, 0.32], "600 K": [0.23, 0.23, 0.25, 0.33], "900 K": [0.27, 0.27, 0.28, 0.34]}, "seebeck_mass_in_electron_masses": {"300 K": [0.97, 0.97, 0.95, 1.7], "600 K": [1.0, 1.0, 1.1, 1.5], "900 K": [1.2, 1.2, 1.2, 1.3]}, "highest_power_factor_over_relaxation_time_1e10_W_per_m_K2_s": {"300 K": 22, "600 K": 63, "900 K": 100}, "doping_at_that_power_factor_per_cm3": {"300 K": 1e+21, "600 K": 8e+20, "900 K": 7e+20}, "seebeck_coefficient_at_that_power_factor_microvolt_per_K": {"300 K": 50, "600 K": 95, "900 K": 132}, "with_a_coefficient_of_at_least_100_microvolt_per_K": {"highest_power_factor_over_relaxation_time_1e10_W_per_m_K2_s": {"300 K": 18, "600 K": 63}, "doping_at_that_power_factor_per_cm3": {"300 K": 6e+19, "600 K": 7e+20}, "seebeck_coefficient_at_that_power_factor_microvolt_per_K": {"300 K": 153, "600 K": 101}}, "gap_of_these_bands_eV": 0.23}, "ground_state": {"method": "r²SCAN+rVV10", "program": "dft", "energy_above_hull_meV_per_atom": 48, "magnetic_order": "none"}, "notes_on_the_results": {"notes": ["The undoped crystal's own electrons and holes change the coefficient by 10 μV/K or more up to 10¹⁸ per cm³ at 300 K, up to 10¹⁹ at 600 K and up to 10²⁰ at 900 K, and the second set's often at heavier doping and lower temperature too. Those values, of which some even have their sign reversed, hang on the gap, and on giving electrons and holes the same relaxation time. r²SCAN usually makes a gap too narrow. HSE06 gives these bands a gap of 0.23 eV.", "The bands have a gap of 0.23 eV, against a gap of 0.29 eV without spin–orbit coupling.", "Within 0.3 eV of their top, the valence bands have maxima at L (4 valleys). Valleys with a barrier of under 15 meV between them count as one.", "The highest power factor is sought among the dopings of 10¹⁷ to 10²¹ per cm³ that give the coefficient the carriers' own sign, and leave the Fermi level within 0.5 eV of the gap. At 300 K it is still rising at one of those limits. At 300 and 600 K its coefficient is under 100 μV/K in size, so the carriers' own conduction of heat would leave a poor thermoelectric.", "The remaining notes are on the crystal's structure and ground state.", "In r²SCAN+rVV10, a gap as narrow as this crystal's is often half the real one, or less."]}, "run_times": {"this_property": ["r²SCAN single point, 2 runs (4 atoms): 5 s (4×4×4 k-mesh) and 7 s (7×7×7 k-mesh) on 4 vCPUs (AMD EPYC).", "r²SCAN single point with band energies, 3 runs (4 atoms, 6×6×6 k-mesh): from 6 s (bands at 20 k-points) to 9 s (bands at 49 k-points) on 4 vCPUs (AMD EPYC), summing to 21 s.", "r²SCAN+SOC single point with band energies (4 atoms, 5×5×5 k-mesh, bands at 20 k-points): 15 s on 4 vCPUs (Intel Xeon).", "r²SCAN+SOC single point with band energies, 3 runs (4 atoms, 5×5×5 k-mesh): from 10 s (bands at 63 k-points) to 19 s (bands at 110 k-points) on 16 vCPUs (Intel Xeon), summing to 45 s.", "BoltzTraP2, band interpolation and Boltzmann transport (4 atoms, 5 bands, 292 irreducible k-points): 10 s on 4 vCPUs (AMD EPYC).", "BoltzTraP2, band interpolation and search for valleys (4 atoms, 5 bands, 292 irreducible k-points): 8 s on 4 vCPUs (AMD EPYC).", "Together these used 16 vCPU-minutes."]}}